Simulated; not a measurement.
{"formula": "Zr5Si4", "space_group": "P6_3/mcm", "property": "optical response and colour of a metal", "method": {"name": "r²SCAN", "program": "dft", "known_error": "In our tests on 21 metals, its reflectance near 633 nm missed the measured one by 4 percentage points in the median, but by 19 to 28 in copper, TiN and AuAl₂, and in an earlier test by 38 in VN."}, "notes": ["The spectrum is that of independent particles, without local fields or spin–orbit coupling. The free electrons' damping isn't calculated, but taken as 0.1 eV. The transitions between bands are smeared by 0.1 eV, and their lifetimes, which would smooth peaks and dips, are left out.", "A reflectance is a flat surface's at normal incidence, and the colour is that of its mirror reflection in daylight. They and ε are means over polarisations. The film is free-standing and has that mean ε, and the sunlight is AM1.5G. The sphere is far smaller than the wavelength, and a value for a range is a mean over photon energy.", "The lowest plasmon is taken as the first energy at which ε₁ rises through zero with an ε₂ under 2, or under 5 if that zero is sharp. The strongest peak of energy loss can lie far higher. Over 8 eV ε₁ often grazes zero, so the plasmon can be many eV wide, and another zero could have counted. Its energy hasn't been tested against measurement."], "caution": "The crystal's structure or ground state is in some doubt; see the notes after the results.", "structure": {"cell": {"a": 8.221, "c": 5.653}, "sites": [["Zr", "4d", "1/3", "2/3", 0], ["Zr", "6g", 0.2696, 0, 0.25], ["Si", "2b", 0, 0, 0], ["Si", "6g", 0.6073, 0, 0.25]], "relaxed_in": "r²SCAN", "starting_structure": "a calculated one from the Alexandria database"}, "values": {"unscreened_plasma_energy_of_free_electrons_eV": 3.15, "least_unscreened_plasma_energy_over_polarisations_eV": 2.3, "polarisation_of_plasmon_and_onset": "along c", "lowest_plasmon_eV": 17.69, "interband_onset_eV": null, "reflectance_percent": {"450 nm": 47, "550 nm": 52, "633 nm": 51, "650 nm": 51}, "permittivity_at_633_nm": {"ε1": 5.8, "ε2": 21}, "interband_ε2": {"0.5 eV": 44, "0.75 eV": 30, "1 eV": 27, "1.25 eV": 22, "1.5 eV": 21, "2 eV": 21, "3 eV": 15, "5 eV": 12}, "colour_CIELAB": {"L*": 77, "a*": -1, "b*": 4, "C*": 5}, "sunlight_absorbed_by_an_opaque_piece_percent": 47, "daylight_through_a_10_nm_film_percent": 22, "width_of_hyperbolic_range_eV": 0.0, "absorption_of_a_small_sphere_in_water_um2_per_um3": {"400 to 700 nm": 13, "700 to 1350 nm": 4.9}, "mean_interband_ε2_from_800_to_2500_nm": 28}, "ground_state": {"method": "r²SCAN", "program": "dft", "energy_above_hull_meV_per_atom": 94, "magnetic_order": "none"}, "notes_on_the_results": {"notes": ["The free electrons' plasma energy is 3.15 eV (2.3 across c and 4.4 along c). The plasmon is given for light polarised along c, where the crystal conducts best. That polarisation's ε₁ first rises through zero at 1.31 eV, but with an ε₂ of 21 that is too damped to count as a plasmon. The lowest zero that is sharp, or has little loss, is the plasmon at 17.69 eV.", "For light polarised along c, the ε₂ of the transitions between bands is already over 1 at 0.3 eV, the lowest energy that is looked at, so no onset is given. A clear window, in which it stays under 1 just above the plasmon, is looked for only where the plasmon lies under 5 eV.", "The absorption of a small sphere of it in water has no strong, clear peak between 0.5 and 5 eV, but rises to 43 μm² per μm³ by 5 eV. The sphere's plasmon needs ε₁ near −3.5 and a small ε₂.", "From 0.47 eV to 1.31 eV, ε₁ is negative for one polarisation and positive for another, and that is the widest of several such stretches. But to count as hyperbolic it has to be larger in size than ε₂ in both, and no such range is 0.05 eV wide. Within that stretch it comes nearest at 0.91 eV, where ε is 9.5 + 27i across c and −11 + 31i along c.", "The remaining notes are on the crystal's structure and ground state.", "Another structure of this formula, one from the Materials Project in space group P4_12_12, lies 94 meV per atom below the crystal."]}, "run_times": {"this_property": ["r²SCAN single point with independent-particle optics (18 atoms, 216 k-points, 225 bands, k·p interpolation between the k-points): 4.1 min on 4 vCPUs (AMD EPYC)."]}}